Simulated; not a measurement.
{"film": "Mo", "face": "Mo(111)", "precursor": "Mo(CH2CHCH2)Cp(CO)2", "co_reactants": ["NH3"], "abbreviations": {"CpH": "cyclopentadiene, C5H6", "Cp": "cyclopentadienyl, C5H5"}, "about": "A calculated cycle of thermal atomic layer deposition (ALD), in growth on one face of the film itself, so it says nothing of nucleation on another material. Its values are calculated, and use a measurement only where they say so. The precursor and the process may never have been tried, and volatility wasn't calculated. * marks an adsorbed species, (g) a gas and (s) a solid. Formulas show which atoms are joined, and no multiple bonds.", "caveat": "In rev-vdW-DF2's tests of this slab with Cl, CO and an adatom, a finer k-mesh than the energies' moved an energy of adsorption by up to 0.03 eV (1.5%), a wider cell (where the site was the same) by 0.010 eV (0.6%), and more held layers by 0.06 eV (3.7%), where the percentages are of those energies' mean size.", "series": ["Thermal ALD on Mo(111) with NH3, in which the metal's precursor changes", "Thermal ALD on Mo(111) from Mo(CH2CHCH2)Cp(CO)2, in which the co-reactant changes", "Thermal ALD from Mo(CH2CHCH2)Cp(CO)2 and NH3, in which the film or its face changes"], "conditions": "Mo(CH2CHCH2)Cp(CO)2 at 10 Pa for 2 s, then NH3 at 100 Pa for 10 s, each followed by 5 s in vacuum.", "method": {"slab": "The slab was cut from the crystal at rev-vdW-DF2's lattice (a = 3.149 Å), and is 9.7 Å thick, with its lowest 50% of atoms held. In rev-vdW-DF2 its surface energy is 8% above that of the lowest face that was tried, (110).", "dft": "Plane-wave PAW DFT in our DFT code. Each adsorbed fragment and each step was calculated alone on a slab about 11 to 14 Å wide. Learned potentials proposed poses and paths, and rev-vdW-DF2 gave the structures and the adsorbates' harmonic vibrations. r²SCAN+rVV10, optB88-vdW and RPBE are single points on those. optB88-vdW is close kin to rev-vdW-DF2, so their agreement shows little. RPBE has no dispersion, and can leave a molecule unbound on those structures, which acts as a false barrier to its landing, so its kinetics means little for bulky precursors.", "network": "The steps were listed by rule: the loss of each ligand, the scissions of small fragments, chosen transfers of H and of ligands, and the ways to volatile products. A step outside that list may be faster. A metal complex or silane that any of our cycles doses is taken only in the pose in which it lands, even where a step makes it on the face. Some have a form that is lower by 0.2 to about 2 eV, so such a step can be far too slow. A larger ligand breaks down only by the one or two routes that a rough search with the learned potential PET-MAD found easiest, and takes H in one order. That choice matters: for one Ru precursor, adding other cycles' carbon fragments cut the growth 7 to 600 times, and the precursor's own deposition thousands of times.", "rates": "Harmonic transition-state theory, on the adsorbates' own modes less a saddle's lowest, with those under 50 cm⁻¹ raised to that, and ideal gases with their full entropy. There's no tunnelling, and equivalent paths count once. Diffusion and a molecule's landing in its adsorbed state are assumed to have no barrier. An atom joins or leaves a solid, with no barrier, as a bare adatom. On a flat face a lone one usually lies well above the solid, so the last ligand may leave more easily at a real step or island. A metal atom can also do so with one of the face's O, as at a kink, and in a further run with one halogen. Either can give etching, which may or may not be real. Where DFT's layers of a compound film's own elements, or of Al or Zn, gather into islands, atoms also pass straight between those and the solids, which can speed etching as well as growth, though a step's values are a lone adatom's. Other atoms first have to leave theirs.", "simulation": "Our own mean-field rate equations, with 15 sites a nm² and nothing fitted to measurements, ran from the clean face for up to 100 cycles. Residues can go on building up for thousands, so even a growth that isn't marked as still changing may later fall, or stop. By-products never return, one with a metal, Si or B but no C or H leaves no faster than its vapour pressure in that functional allows (where it isn't also a reactant, and the calculated solids and 100 Pa of O2 can make it up; RPBE's is often many powers of ten above the others', and can give false etching), and the face keeps its structure. In a cycle, residues stay on top and block the face, and a solid that their chemical potentials favour is only noted. The precursor was also run by itself, on the steps that all its cycles on this face share, and once more with its metal's carbides, nitrides, oxides and phosphides free to grow and one atomic layer of the film within reach. Any carbon of its own can also become graphite, with no barrier, in a third such run, and in no other. In those three its own O, and its N except on a nitride, are crowded as its other fragments are. No other solid has a surface of its own, so the model can miss the growth of an oxide that ends a real window. The cycles ended sooner only where they repeated exactly, or were very slow to integrate. Any others are marked as still changing if their deposit varied by over 5% plus 0.005 atoms a nm² in the last 30, unless they swing. A swing's mean can depend on the time steps. Bare foreign adatoms that are under 1e-20 a site name no solid, unless the face also holds islands of them, or bare carbon chains.", "crowding": "A fragment's binding weakens as in DFT's layers of it, or of one with the same two or more atoms other than H, and steeply beyond the densest, which a small cell can make too sharp for a large ligand. Any other, and NH3, is raised by the layer's spreading pressure times its van der Waals footprint, and if it's volatile by at most its binding. Any attraction in DFT's layers is left out, unless single atoms gather into islands. A gas with a calculated vapour pressure counts as volatile above 1e-4 Pa, a sharp switch that can itself start or stop the growth. Only this cycle's own layers lend their curves, so another cycle on this face may crowd the same fragment differently. A molecule that may lie on top of the layer takes almost no room, so one that evaporates slowly can pile up past a layer. A metal complex's saddle is raised as its reactants are, and any other by the mean of its two sides. There are no hydrogen bonds between unlike species, so NH3 and H2O are hindered too much. In 5678 of our rev-vdW-DF2 calculations of a fragment or a saddle in a layer of another, made after this rule was chosen, the mean rise was 0.52 eV, and 0.80 eV by this rule, whose mean error was 0.50 eV (77% of the rises' mean size). 40% of those layers were of O, CO, Cl or F, and 75% on pure metals. A full layer can jam, since a step's products need their whole size in it, which can give a false lack of growth. Growth can be very sensitive to those sizes: making one residue 7% smaller cut one cycle's a hundredfold, and giving fragments that differ only in H their own sizes, in place of one, moved some onsets by over 200 K, in several functionals alike. The model also assumes that H crowds only H, that bare metal atoms crowd only each other, that a co-reactant's own O, N, halogen, Si, B, Al or Zn species crowd only each other (but for O beside a halide or oxide precursor), and that all the rest crowd each other. In DFT's layers those groups do crowd each other. The assumption stands in for a real layer's defects and for reactions on top of it, so the groups' amounts can add up to more than a real face holds. One further run has a single group. Where a layer was calculated in two cells, and its lone fragment binds more strongly in the wider one than in the narrower, that gain is left out, as is any smaller repulsion."}, "checks_against_measurements": ["This model missed our pass mark against published processes (70% of each outcome right, and temperatures within 50 K, better than guessing their median and 75% in order). So did an earlier version, whose cases guided its changes. It ran at its own doses, on flat faces, and is fitted to no case, but wasn't built blind to any. Growth counted, self-limited or not, at any temperature that the paper tried, unless one foreign solid stayed favoured. The figures are rev-vdW-DF2's. Its new cases are too few for a pass. Of 6 processes that grew the metal, it grew it in 3, but all of those are just old cases with one more dose. In 6 that grew an oxide or a nitride, it grew no metal, but nothing else either. For 7 precursors, its temperatures of decomposition were a mean 219 K from the published ones (42% of the absolute temperature; +162 K with its sign), or 120 K (23%; +40 K) if their carbon can become graphite, against 85 K for guessing their median. Many of the published ones are only upper bounds, and one is disputed. On the old cases, which are no test of the changes, it grew the metal in 19 of the 24 that did (RPBE in 4, and rev-vdW-DF2 in 2 if every adsorbate crowds every other), and wrongly in 3 of the 11 that didn't. It was off by 78 K (16%; +58 K) in 18 lowest reported temperatures of growth, against 47 K for guessing, and by 267 K (50%; +255 K) in 8 of decomposition, or 126 K (24%; +37 K) with graphite, against 86 K. Temperatures outside 50 to 650 °C count as those ends, and without graphite 9 of the 15 precursors didn't decompose below 650 °C. Most of the processes that grew the metal burn the ligands of Ru, Rh or Ir, and none confirms the model's growth from a chloride, or of a silicide or an aluminide.", "The model also missed our pass mark on published processes for Co, Cu, Ni, Pt, W and four nitrides, with no silicide or aluminide among them. They were listed beforehand, but the model was then changed after runs on closely related cycles, and a few weren't calculated. In rev-vdW-DF2 it grew the metal in 13 of 15 that did (7 if every adsorbate crowds every other, and 4 in RPBE), though two of those were only a Cu precursor's own decomposition. The count stayed at 13 until more of nitrogen's steps were added, which made it 14, but that came after these results had been seen, so the gain is no test. It grew the metal in just 2 of 12 more that had been set aside as poorer tests. It grew a conducting nitride in 2 of 10 that did, and only from 450 °C. Of 28 that gave an oxide, another nitride or nothing, it wrongly grew the conductor in 11 (4 with that crowding), and nothing in 14. With O₂ or O₃ as the only co-reactant, all 12 processes of Co, Cu, Ni and W really gave oxides, but it gave the metal in 7. It was off by a mean 122 K (23% of the absolute temperature; +89 K with its sign) in 11 lowest reported temperatures of growth, most of all on the nitrides, against 79 K for guessing their median. In 11 temperatures of decomposition, many only bounds and none on Cu or Ni, it was off by 264 K (51%; +264 K), or 135 K (26%; +84 K) with graphite, against 66 K. Those figures count as 650 °C the 2 that didn't grow below that, and the 7 that didn't decompose (1 with graphite).", "Against the tabulated enthalpies of 26 whole reactions of 12 precursors (halides, carbonyls and RuO₄), for each molecule of precursor, the mean absolute error was 1.57 eV (47% of the mean size) in rev-vdW-DF2, 1.59 (47%) in r²SCAN+rVV10, 1.94 (57%) in optB88-vdW and 1.76 (52%) in RPBE. Every one was too far uphill in every method, so the methods' spread doesn't show this error. VASP repeated three of them in all but RPBE, and was a further 0.05 to 0.36 eV uphill (2% to 13% of the error). In rev-vdW-DF2, 93 differences between them of over 0.3 eV (5.1 on average) were 15% off, and 95% had the right sign. So rev-vdW-DF2 missed our pass mark (0.5 eV and 15%). For 3 that burn two precursors' ligands, the mean absolute error was 5.53 eV (8.9% of the mean size) in rev-vdW-DF2, 4.46 (7.1%) in r²SCAN+rVV10, 5.67 (9.1%) in optB88-vdW and 4.88 (7.8%) in RPBE. So rev-vdW-DF2 missed our pass mark (the same).", "Against 15 barriers of small molecules on Ru, Rh, Ir and NiAl, derived from measurements (three are those of functionals that match molecular beams, one of them RPBE), the mean absolute error was 0.41 eV (46% of the mean size) in rev-vdW-DF2, 0.50 (55%) in r²SCAN+rVV10, 0.35 (39%) in optB88-vdW and 0.16 (18%) in RPBE. On average rev-vdW-DF2 put the 7 from the gas 0.56 eV (77%) too low, the 5 splittings on the surface 0.29 eV (31%) too low and the 3 recombinations 0.28 eV (22%) too high. In rev-vdW-DF2, 29 differences between them of over 0.2 eV (0.87 on average) were 58% off, and 86% had the right sign. So rev-vdW-DF2 missed our pass mark (0.2 eV and 25%, with differences under 50% off and 85% right in sign). RPBE met it. Trends between faces are barely tested. No measured case had a halogen, a precursor or a large ligand, or was on Mo or a silicide.", "Against 9 binding energies of H, O and small molecules on Ru, Rh and Ir, derived from measurements, the mean absolute error was 0.33 eV (29% of the mean size) in rev-vdW-DF2, 0.49 (43%) in r²SCAN+rVV10, 0.33 (29%) in optB88-vdW and 0.29 (25%) in RPBE. In rev-vdW-DF2, all of them were too strong. RPBE's error is mostly that of NH₃ and two alkanes, which it binds too weakly or not at all. In rev-vdW-DF2, 7 differences between them of over 0.2 eV (0.61 on average) were 25% off, and 100% had the right sign. So rev-vdW-DF2 missed our pass mark (0.2 eV and 25%, with differences under 50% off and 85% right in sign). Trends between faces are barely tested. No measured case had a halogen, a precursor or a large ligand, or was on Mo or a compound."], "this_network": {"fragments": 85, "steps": {"with a saddle": 132, "with an estimated top": 3, "dropped, since a fragment of theirs falls apart by itself": 1}, "layers": 19}, "how_steps_are_given": "Each functional's list is the reaction energy and the barrier (electronic, in eV), and log10 of the rate constant per second at 200, 300 and 400 °C. All are for the bare face, and count from reactants that lie apart, so crowding changes them. A rate is the constant times each reactant's coverage, and a landing's is for one site at its dose's pressure. The bonds and the prefactor are rev-vdW-DF2's, and the prefactor goes with the electronic barrier at 300 °C. The lists of fastest steps rank only scissions, chosen transfers and desorption, and not additions or most other reverse steps, which may be faster.", "cycle": {"simulation": "rev-vdW-DF2's at 400 °C", "outcome": "no growth of Mo, with solid MoC favoured", "route": "A closed route for one unit of film, which doesn't run at any useful rate. It's pieced together from the commonest steps in any of that simulation's cycles, with a preference for taking up a co-reactant and for ordinary by-products.", "net": {"reaction": "Mo(CH2CHCH2)Cp(CO)2(g) + 1/5 NH3(g) → Mo(s) + 13/5 CH2CCH2(g) + 1/5 HCN(g) + 2 CO(g)", "electronic energy, and free energy at 200, 300 and 400 °C with each gas at 1 bar, in eV": {"rev-vdW-DF2": [5.89, 2.63, 2.03, 1.44], "r²SCAN+rVV10": [6.28, 3.02, 2.42, 1.83], "optB88-vdW": [5.74, 2.49, 1.89, 1.29], "RPBE": [4.95, 1.7, 1.1, 0.5]}, "agreement": "The functionals agree on the sign at 300 °C, where they differ by up to 1.32 eV, or 71% of its mean size.", "by_other_methods": {"about": "Enthalpy at 298 K, partly from measurement. The gases and the solid's free atoms are in each method, in Gaussians, with rev-vdW-DF2's vibrations. The atoms condense by their elements' measured enthalpies of sublimation (CRC Handbook, 2000), and a compound forms from its elements in rev-vdW-DF2. It has no spin–orbit coupling, whose lowering of a heavy atom would put deposition further downhill. No rate or simulation uses it. Against the tabulated enthalpies of 12 reductions of gaseous halides and oxides by H₂, the mean absolute error was 0.46 eV (20% of the mean size) in ωB97M-V, 0.55 (23%) in ωB97M(2) and 0.35 (15%) in CCSD(T). So ωB97M-V missed our pass mark (0.5 eV and 15%). On the 26 reactions by which the slabs' methods were checked, the mean absolute error was 0.72 eV (21% of the mean size) in ωB97M-V, 0.85 (25%) in ωB97M(2) and 0.32 (9.4%) in CCSD(T). On the 3 that burn ligands, the mean absolute error was 1.68 eV (2.7% of the mean size) in ωB97M-V, 1.68 (2.7%) in ωB97M(2) and 0.32 (2.1%) in CCSD(T) (on the 1 that gave a value). No scored case had Rh or Ir.", "enthalpy_at_25_°C_eV": {"CCSD(T)": 4.59, "ωB97M-V": 4.11, "ωB97M(2)": 5.08}}}, "doses": [{"dose": "Mo(CH2CHCH2)Cp(CO)2", "sum": "Mo(CH2CHCH2)Cp(CO)2(g) + 2/5 H* → Mo(s) + 13/5 CH2CCH2(g) + 2 CO(g) + 1/10 C2*", "steps": [{"step": "Mo(CH2CHCH2)Cp(CO)2(g) → Mo(CH2CHCH2)Cp(CO)2*", "rev-vdW-DF2": [-4.98, 0.0, 3.7, 3.7, 3.6], "r²SCAN+rVV10": [-5.6, 0.0, 3.7, 3.7, 3.6], "optB88-vdW": [-4.72, 0.0, 3.7, 3.7, 3.6], "RPBE": [-2.25, 0.0, 3.7, 3.7, 3.6]}, {"step": "Mo(CH2CHCH2)Cp(CO)2* → Mo(cyclo[CCHCHCHCH])(CH2CHCH2)(CO)2* + H*", "rev-vdW-DF2": [0.0, 0.69, 6.6, 7.6, 8.3], "r²SCAN+rVV10": [-0.04, 0.74, 6.1, 7.2, 7.9], "optB88-vdW": [-0.01, 0.78, 5.7, 6.8, 7.6], "RPBE": [-0.02, 0.9, 4.4, 5.8, 6.7], "bonds_at_the_saddle": "C–H 1.53 Å", "log10_prefactor": 13.6}, {"step": "Mo(cyclo[CCHCHCHCH])(CH2CHCH2)(CO)2* → Mo(CH2CHCH2)(CO)2* + cyclo[CCHCHCHCH]*", "rev-vdW-DF2": [-0.93, 0.36, 9.1, 9.7, 10.2], "r²SCAN+rVV10": [-1.05, 0.47, 7.9, 8.8, 9.4], "optB88-vdW": [-0.85, 0.36, 9.1, 9.7, 10.2], "RPBE": [-0.83, 0.58, 6.7, 7.8, 8.6], "bonds_at_the_saddle": "Mo–C 2.54 Å", "log10_prefactor": 12.9}, {"step": "Mo(CH2CHCH2)(CO)2* → Mo(CH2CHCH2)(CO)* + CO*", "rev-vdW-DF2": [0.06, 0.1, 12.0, 12.2, 12.3], "r²SCAN+rVV10": [0.11, 0.11, 12.1, 12.3, 12.4], "optB88-vdW": [0.08, 0.09, 12.1, 12.3, 12.4], "RPBE": [-0.07, 0.04, 12.6, 12.7, 12.7], "bonds_at_the_saddle": "Mo–C 2.76 Å", "log10_prefactor": 13.0}, {"step": "Mo(CH2CHCH2)(CO)* → Mo(CH2CHCH2)* + CO*", "rev-vdW-DF2": [-0.13, 0.06, 12.1, 12.3, 12.3], "r²SCAN+rVV10": [-0.11, 0.03, 12.4, 12.5, 12.5], "optB88-vdW": [-0.11, 0.05, 12.2, 12.3, 12.4], "RPBE": [-0.23, 0.03, 12.5, 12.5, 12.6], "bonds_at_the_saddle": "Mo–C 2.51 Å", "log10_prefactor": 12.8}, {"step": "cyclo[CCHCHCHCH]* → cyclo[CCCHCHCH]* + H*", "rev-vdW-DF2": [-0.74, 0.36, 10.8, 11.1, 11.4], "r²SCAN+rVV10": [-0.84, 0.35, 10.9, 11.2, 11.5], "optB88-vdW": [-0.61, 0.53, 8.9, 9.6, 10.1], "RPBE": [-0.52, 0.62, 8.0, 8.9, 9.5], "bonds_at_the_saddle": "C–H 1.45 Å", "log10_prefactor": 14.3}, {"step": "cyclo[CCCHCHCH]* → CHCHCHCC*", "rev-vdW-DF2": [-0.28, 0.9, 4.4, 6.0, 7.1], "r²SCAN+rVV10": [-0.32, 0.9, 4.4, 6.0, 7.1], "optB88-vdW": [-0.26, 0.94, 3.9, 5.6, 6.8], "RPBE": [-0.19, 0.99, 3.4, 5.2, 6.4], "bonds_at_the_saddle": "C–C 1.89 Å", "log10_prefactor": 13.9}, {"step": "CHCHCHCC* → CCHCHCC* + H*", "rev-vdW-DF2": [-0.03, 0.69, 7.7, 8.7, 9.4], "r²SCAN+rVV10": [-0.03, 0.73, 7.2, 8.3, 9.1], "optB88-vdW": [0.03, 0.77, 6.8, 8.0, 8.8], "RPBE": [0.04, 0.73, 7.3, 8.3, 9.1], "bonds_at_the_saddle": "C–H 1.63 Å", "log10_prefactor": 14.8}, {"step": "Mo(CH2CHCH2)* → Mo* + CH2CHCH2*", "rev-vdW-DF2": [0.29, 0.6, 6.8, 7.9, 8.7], "r²SCAN+rVV10": [0.36, 0.69, 5.9, 7.2, 8.0], "optB88-vdW": [0.25, 0.56, 7.3, 8.3, 9.0], "RPBE": [0.4, 0.73, 5.5, 6.8, 7.7], "bonds_at_the_saddle": "Mo–C 2.95 Å", "log10_prefactor": 13.2}, {"step": "CCHCHCC* → CHCC* + CHC*", "rev-vdW-DF2": [-0.33, 1.19, 2.0, 4.1, 5.5], "r²SCAN+rVV10": [-0.54, 1.13, 2.6, 4.6, 6.0], "optB88-vdW": [-0.25, 1.29, 0.9, 3.1, 4.7], "RPBE": [-0.26, 1.32, 0.6, 2.9, 4.5], "bonds_at_the_saddle": "C–C 1.85 Å", "log10_prefactor": 14.5}, {"step": "CH2CHCH2* → CH2CCH2* + H*", "rev-vdW-DF2": [-0.09, 0.75, 6.2, 7.4, 8.2], "r²SCAN+rVV10": [-0.12, 0.8, 5.6, 6.9, 7.8], "optB88-vdW": [-0.06, 0.81, 5.6, 6.8, 7.7], "RPBE": [-0.01, 0.82, 5.5, 6.7, 7.6], "bonds_at_the_saddle": "C–H 1.71 Å", "log10_prefactor": 14.0}, {"step": "CHC* → C2* + H*", "rev-vdW-DF2": [-0.3, 0.45, 9.4, 10.1, 10.6], "r²SCAN+rVV10": [-0.37, 0.44, 9.4, 10.1, 10.6], "optB88-vdW": [-0.32, 0.48, 9.1, 9.8, 10.3], "RPBE": [-0.32, 0.45, 9.3, 10.0, 10.5], "bonds_at_the_saddle": "C–H 1.50 Å", "log10_prefactor": 14.0}, {"step": "C2* → 2 C*", "times": "3/10", "rev-vdW-DF2": [0.78, 2.05, -8.8, -5.0, -2.3], "r²SCAN+rVV10": [0.82, 2.1, -9.3, -5.4, -2.7], "optB88-vdW": [0.76, 1.94, -7.6, -4.0, -1.5], "RPBE": [0.76, 1.92, -7.4, -3.8, -1.3], "bonds_at_the_saddle": "C–C 3.21 Å", "log10_prefactor": 13.1}, {"step": "C2* + C* → CCC*", "times": "3/5", "rev-vdW-DF2": [1.1, 1.81, -6.4, -3.0, -0.7], "r²SCAN+rVV10": [1.14, 1.89, -7.4, -3.8, -1.3], "optB88-vdW": [1.02, 1.7, -5.3, -2.1, 0.1], "RPBE": [1.04, 1.68, -5.1, -1.9, 0.3], "bonds_at_the_saddle": "C–C 1.97 Å", "log10_prefactor": 12.8}, {"step": "CCC* + H* → CHCC*", "times": "3/5", "rev-vdW-DF2": [-0.58, 0.65, 5.7, 6.9, 7.7], "r²SCAN+rVV10": [-0.55, 0.7, 5.2, 6.5, 7.4], "optB88-vdW": [-0.56, 0.75, 4.6, 6.0, 7.0], "RPBE": [-0.61, 0.76, 4.5, 5.9, 6.9], "bonds_at_the_saddle": "C–H 1.56 Å", "log10_prefactor": 12.6}, {"step": "CHCC* + H* → CH2CC*", "times": "8/5", "rev-vdW-DF2": [0.01, 0.71, 5.1, 6.4, 7.3], "r²SCAN+rVV10": [0.11, 0.82, 3.9, 5.5, 6.5], "optB88-vdW": [-0.02, 0.75, 4.6, 6.0, 7.0], "RPBE": [-0.06, 0.73, 4.8, 6.2, 7.2], "bonds_at_the_saddle": "C–H 1.50 Å", "log10_prefactor": 12.6}, {"step": "CH2CC* + H* → CH2CCH*", "times": "8/5", "rev-vdW-DF2": [0.34, 0.87, 3.8, 5.4, 6.6], "r²SCAN+rVV10": [0.4, 0.94, 3.1, 4.8, 6.1], "optB88-vdW": [0.36, 0.91, 3.4, 5.1, 6.2], "RPBE": [0.38, 0.91, 3.4, 5.1, 6.3], "bonds_at_the_saddle": "C–H 1.53 Å", "log10_prefactor": 13.1}, {"step": "CH2CCH* + H* → CH2CCH2*", "times": "8/5", "rev-vdW-DF2": [0.79, 1.03, 1.8, 3.7, 5.1], "r²SCAN+rVV10": [0.9, 1.12, 0.9, 3.0, 4.4], "optB88-vdW": [0.63, 1.07, 1.3, 3.4, 4.8], "RPBE": [0.56, 1.07, 1.4, 3.4, 4.8], "bonds_at_the_saddle": "C–H 1.46 Å", "log10_prefactor": 12.8}, {"step": "CH2CCH2* → CH2CCH2(g)", "times": "13/5", "rev-vdW-DF2": [2.63, 2.63, -10.4, -5.6, -2.2], "r²SCAN+rVV10": [2.91, 2.91, -13.4, -8.0, -4.3], "optB88-vdW": [2.56, 2.56, -9.6, -4.9, -1.7], "RPBE": [1.7, 1.7, -0.5, 2.6, 4.8], "log10_prefactor": 17.6}, {"step": "CO* → CO(g)", "times": "2", "rev-vdW-DF2": [2.03, 2.03, -5.0, -1.3, 1.3], "r²SCAN+rVV10": [2.18, 2.18, -6.6, -2.6, 0.1], "optB88-vdW": [1.92, 1.92, -3.8, -0.3, 2.1], "RPBE": [1.42, 1.42, 1.5, 4.0, 5.8], "log10_prefactor": 16.6}, {"step": "Mo* → Mo(s)", "reaction_energy_eV": {"rev-vdW-DF2": -0.21, "r²SCAN+rVV10": -0.24, "optB88-vdW": -0.19, "RPBE": -0.17}}]}, {"dose": "NH3", "sum": "1/5 NH3(g) + 1/10 C2* → 1/5 HCN(g) + 2/5 H*", "steps": [{"step": "NH3(g) → NH3*", "times": "1/5", "rev-vdW-DF2": [-1.09, 0.0, 5.3, 5.2, 5.2], "r²SCAN+rVV10": [-1.2, 0.0, 5.3, 5.2, 5.2], "optB88-vdW": [-1.09, 0.0, 5.3, 5.2, 5.2], "RPBE": [-0.68, 0.0, 5.3, 5.2, 5.2]}, {"step": "C2* → 2 C*", "times": "1/10", "values": "as above"}, {"step": "NH3* → NH2* + H*", "times": "1/5", "rev-vdW-DF2": [-0.69, 0.8, 5.3, 6.5, 7.3], "r²SCAN+rVV10": [-0.8, 0.83, 4.9, 6.2, 7.1], "optB88-vdW": [-0.7, 0.84, 4.9, 6.2, 7.0], "RPBE": [-0.55, 0.96, 3.6, 5.0, 6.1], "bonds_at_the_saddle": "N–H 1.39 Å", "log10_prefactor": 13.5}, {"step": "NH2* → NH* + H*", "times": "1/5", "rev-vdW-DF2": [-0.28, 1.0, 4.3, 5.8, 6.8], "r²SCAN+rVV10": [-0.28, 1.1, 3.2, 4.9, 6.1], "optB88-vdW": [-0.22, 1.07, 3.4, 5.1, 6.3], "RPBE": [-0.03, 1.14, 2.8, 4.5, 5.8], "bonds_at_the_saddle": "N–H 1.50 Å", "log10_prefactor": 14.5}, {"step": "NH* → H* + N*", "times": "1/5", "rev-vdW-DF2": [-0.36, 0.77, 6.6, 7.8, 8.6], "r²SCAN+rVV10": [-0.41, 0.8, 6.4, 7.6, 8.5], "optB88-vdW": [-0.37, 0.84, 6.0, 7.3, 8.2], "RPBE": [-0.4, 0.75, 6.9, 8.0, 8.8], "bonds_at_the_saddle": "N–H 1.36 Å", "log10_prefactor": 14.6}, {"step": "C* + N* → CN*", "times": "1/5", "rev-vdW-DF2": [0.18, 0.96, 3.0, 4.8, 6.1], "r²SCAN+rVV10": [0.16, 1.02, 2.4, 4.3, 5.6], "optB88-vdW": [0.2, 0.99, 2.7, 4.5, 5.8], "RPBE": [0.17, 0.96, 3.0, 4.8, 6.0], "bonds_at_the_saddle": "C–N 1.98 Å", "log10_prefactor": 13.2}, {"step": "CN* + H* → HCN*", "times": "1/5", "rev-vdW-DF2": [0.33, 0.73, 5.0, 6.4, 7.4], "r²SCAN+rVV10": [0.4, 0.79, 4.4, 5.9, 7.0], "optB88-vdW": [0.34, 0.79, 4.5, 6.0, 7.0], "RPBE": [0.37, 0.77, 4.6, 6.1, 7.1], "bonds_at_the_saddle": "C–H 1.48 Å", "log10_prefactor": 12.9}, {"step": "HCN* → HCN(g)", "times": "1/5", "rev-vdW-DF2": [2.85, 2.85, -13.3, -8.0, -4.4], "r²SCAN+rVV10": [3.1, 3.1, -16.0, -10.2, -6.2], "optB88-vdW": [2.64, 2.64, -11.1, -6.2, -2.8], "RPBE": [1.91, 1.91, -3.3, 0.2, 2.7], "log10_prefactor": 17.0}]}]}, "competing_reactions": {"fastest_steps_of_each_reactant_and_ligand": {"Mo(CH2CHCH2)Cp(CO)2*": [{"step": "Mo(CH2CHCH2)Cp(CO)2* → Mo(CH2CHCH2)Cp(CO)* + CO*", "rev-vdW-DF2": [-0.41, 0.57, 7.1, 8.0, 8.7], "r²SCAN+rVV10": [-0.44, 0.56, 7.3, 8.2, 8.8], "optB88-vdW": [-0.29, 0.65, 6.3, 7.4, 8.1], "RPBE": [-0.18, 0.86, 4.0, 5.5, 6.5], "bonds_at_the_saddle": "Mo–C 3.14 Å", "log10_prefactor": 13.1}, {"step": "Mo(CH2CHCH2)Cp(CO)2* → Mo(cyclo[CCHCHCHCH])(CH2CHCH2)(CO)2* + H*", "values": "as above"}, {"step": "Mo(CH2CHCH2)Cp(CO)2* → Mo(CH2CCH2)Cp(CO)2* + H*", "rev-vdW-DF2": [-0.39, 0.96, 3.5, 5.1, 6.2], "r²SCAN+rVV10": [-0.39, 1.1, 2.0, 3.9, 5.2], "optB88-vdW": [-0.41, 0.97, 3.4, 5.0, 6.2], "RPBE": [-0.33, 1.09, 2.2, 4.0, 5.3], "bonds_at_the_saddle": "C–H 1.63 Å", "log10_prefactor": 13.5}, {"step": "Mo(CH2CHCH2)Cp(CO)2* → Mo(CH2CHCH2)Cp(CO)2(g)", "rev-vdW-DF2": [4.98, 4.98, -34.2, -24.8, -18.2], "r²SCAN+rVV10": [5.6, 5.6, -40.8, -30.3, -22.9], "optB88-vdW": [4.72, 4.72, -31.5, -22.6, -16.3], "RPBE": [2.25, 2.25, -5.2, -0.8, 2.2], "log10_prefactor": 19.0}], "NH3*": [{"step": "NH3* + O* → NH2* + OH*", "rev-vdW-DF2": [-0.07, 0.3, 10.2, 10.5, 10.7], "r²SCAN+rVV10": [-0.16, 0.3, 10.2, 10.5, 10.7], "optB88-vdW": [-0.1, 0.27, 10.5, 10.8, 10.9], "RPBE": [-0.15, 0.17, 11.6, 11.6, 11.7], "bonds_at_the_saddle": "N–H 1.42 Å, H–O 1.13 Å", "log10_prefactor": 13.1}, {"step": "NH3* + N* → NH2* + NH*", "rev-vdW-DF2": [-0.32, 0.49, 8.3, 8.9, 9.4], "r²SCAN+rVV10": [-0.39, 0.53, 7.9, 8.6, 9.1], "optB88-vdW": [-0.33, 0.5, 8.2, 8.8, 9.3], "RPBE": [-0.14, 0.64, 6.7, 7.6, 8.2], "bonds_at_the_saddle": "N–H 1.21 Å, N–H 1.47 Å", "log10_prefactor": 13.2}, {"step": "NH3* + NH* → 2 NH2*", "rev-vdW-DF2": [-0.41, 0.51, 8.0, 8.7, 9.2], "r²SCAN+rVV10": [-0.53, 0.51, 8.0, 8.7, 9.2], "optB88-vdW": [-0.48, 0.45, 8.6, 9.2, 9.6], "RPBE": [-0.51, 0.36, 9.6, 10.0, 10.3], "bonds_at_the_saddle": "N–H 1.33 Å, N–H 1.28 Å", "log10_prefactor": 13.2}, {"step": "NH3* → NH2* + H*", "values": "as above"}, {"step": "NH3* → NH3(g)", "rev-vdW-DF2": [1.09, 1.09, 4.3, 6.1, 7.3], "r²SCAN+rVV10": [1.2, 1.2, 3.1, 5.1, 6.5], "optB88-vdW": [1.09, 1.09, 4.3, 6.1, 7.3], "RPBE": [0.68, 0.68, 8.6, 9.7, 10.4], "log10_prefactor": 15.7}], "CH2CHCH2*": [{"step": "CH2CHCH2* → CH2CCH2* + H*", "values": "as above"}], "(Cp)*": [{"step": "(Cp)* → cyclo[CCHCHCHCH]* + H*", "rev-vdW-DF2": [-0.03, 0.94, 4.0, 5.5, 6.6], "r²SCAN+rVV10": [-0.14, 0.99, 3.5, 5.1, 6.2], "optB88-vdW": [0.03, 1.03, 3.1, 4.8, 5.9], "RPBE": [0.1, 1.05, 2.9, 4.6, 5.8], "bonds_at_the_saddle": "C–H 1.58 Å", "log10_prefactor": 13.8}], "CO*": [{"step": "CO* → C* + O*", "rev-vdW-DF2": [-0.9, 0.64, 6.4, 7.5, 8.3], "r²SCAN+rVV10": [-0.99, 0.66, 6.3, 7.4, 8.2], "optB88-vdW": [-0.9, 0.64, 6.4, 7.5, 8.3], "RPBE": [-0.62, 0.81, 4.6, 6.0, 7.0], "bonds_at_the_saddle": "C–O 1.76 Å", "log10_prefactor": 13.2}, {"step": "CO* → CO(g)", "values": "as above"}]}, "the_precursor_alone": {"about": "One dose and purge of the precursor on the clean face at 400 °C, in rev-vdW-DF2's simulation.", "gases_given_off_less_taken_up_per_nm2": {"H2(g)": 6.5, "CO(g)": 2.2, "Mo(CH2CHCH2)Cp(CO)2(g)": -1.4, "CH3CHCH2(g)": 0.078, "CH2CCH2(g)": 0.071}, "left_on_each_nm2": {"C2*": 5.6, "Mo*": 0.97, "O*": 0.55}, "one_of_its_routes": "Mo(CH2CHCH2)Cp(CO)2(g) → Mo(s) + 2 CO(g) + 5 H2(g) + 4 C2*", "steps": [{"step": "Mo(CH2CHCH2)Cp(CO)2(g) → Mo(CH2CHCH2)Cp(CO)2*", "values": "as above"}, {"step": "Mo(CH2CHCH2)Cp(CO)2* → Mo(CH2CHCH2)Cp(CO)* + CO*", "values": "as above"}, {"step": "Mo(CH2CHCH2)Cp(CO)* → Mo(CH2CHCH2)(Cp)* + CO*", "rev-vdW-DF2": [-0.31, 0.02, 12.7, 12.7, 12.8], "r²SCAN+rVV10": [-0.31, 0.01, 12.8, 12.8, 12.8], "optB88-vdW": [-0.29, 0.01, 12.8, 12.8, 12.8], "RPBE": [-0.53, 0.0, 12.9, 12.9, 12.9], "bonds_at_the_saddle": "Mo–C 2.41 Å", "log10_prefactor": 12.9}, {"step": "Mo(CH2CHCH2)(Cp)* → Mo(Cp)* + CH2CHCH2*", "rev-vdW-DF2": [-0.43, 0.4, 9.5, 10.1, 10.6], "r²SCAN+rVV10": [-0.45, 0.39, 9.6, 10.2, 10.7], "optB88-vdW": [-0.54, 0.43, 9.2, 9.9, 10.4], "RPBE": [-0.85, 0.59, 7.5, 8.5, 9.2], "bonds_at_the_saddle": "Mo–C 2.95 Å", "log10_prefactor": 13.7}, {"step": "Mo(Cp)* → Mo(cyclo[CCHCHCHCH])* + H*", "rev-vdW-DF2": [0.25, 1.21, 1.3, 3.3, 4.7], "r²SCAN+rVV10": [0.19, 1.29, 0.4, 2.6, 4.1], "optB88-vdW": [0.32, 1.26, 0.8, 2.8, 4.3], "RPBE": [0.67, 1.32, 0.1, 2.3, 3.9], "bonds_at_the_saddle": "C–H 1.67 Å", "log10_prefactor": 14.0}, {"step": "Mo(cyclo[CCHCHCHCH])* → Mo* + cyclo[CCHCHCHCH]*", "rev-vdW-DF2": [0.21, 0.76, 4.9, 6.3, 7.2], "r²SCAN+rVV10": [0.27, 0.83, 4.1, 5.6, 6.7], "optB88-vdW": [0.18, 0.75, 5.0, 6.3, 7.3], "RPBE": [0.13, 0.78, 4.6, 6.0, 7.0], "bonds_at_the_saddle": "Mo–C 2.76 Å", "log10_prefactor": 12.9}, {"step": "cyclo[CCHCHCHCH]* → cyclo[CCCHCHCH]* + H*", "values": "as above"}, {"step": "cyclo[CCCHCHCH]* → CHCHCHCC*", "values": "as above"}, {"step": "CHCHCHCC* → CCHCHCC* + H*", "values": "as above"}, {"step": "CCHCHCC* → CHCC* + CHC*", "values": "as above"}, {"step": "CH2CHCH2* → CH2CCH2* + H*", "values": "as above"}, {"step": "CH2CCH2* → CH2CCH* + H*", "rev-vdW-DF2": [-0.79, 0.25, 11.6, 11.8, 11.9], "r²SCAN+rVV10": [-0.9, 0.22, 11.8, 12.0, 12.1], "optB88-vdW": [-0.63, 0.44, 9.5, 10.0, 10.4], "RPBE": [-0.56, 0.51, 8.8, 9.5, 10.0], "bonds_at_the_saddle": "C–H 1.46 Å", "log10_prefactor": 13.9}, {"step": "CH2CCH* → CH2CC* + H*", "rev-vdW-DF2": [-0.34, 0.53, 8.7, 9.5, 10.1], "r²SCAN+rVV10": [-0.4, 0.53, 8.6, 9.4, 10.1], "optB88-vdW": [-0.36, 0.55, 8.4, 9.3, 9.9], "RPBE": [-0.38, 0.53, 8.6, 9.5, 10.1], "bonds_at_the_saddle": "C–H 1.53 Å", "log10_prefactor": 14.1}, {"step": "CH2CC* → CHCC* + H*", "rev-vdW-DF2": [-0.01, 0.7, 6.9, 8.0, 8.8], "r²SCAN+rVV10": [-0.11, 0.71, 6.9, 8.0, 8.8], "optB88-vdW": [0.02, 0.78, 6.1, 7.4, 8.2], "RPBE": [0.06, 0.79, 5.9, 7.2, 8.1], "bonds_at_the_saddle": "C–H 1.50 Å", "log10_prefactor": 14.2}, {"step": "CHCC* → CCC* + H*", "times": "2", "rev-vdW-DF2": [0.58, 1.24, 0.6, 2.7, 4.2], "r²SCAN+rVV10": [0.55, 1.25, 0.6, 2.7, 4.2], "optB88-vdW": [0.56, 1.3, -0.1, 2.2, 3.7], "RPBE": [0.61, 1.38, -0.8, 1.5, 3.2], "bonds_at_the_saddle": "C–H 1.56 Å", "log10_prefactor": 13.6}, {"step": "CCC* → C2* + C*", "times": "2", "rev-vdW-DF2": [-1.1, 0.71, 5.5, 6.8, 7.7], "r²SCAN+rVV10": [-1.14, 0.76, 5.0, 6.4, 7.4], "optB88-vdW": [-1.02, 0.68, 5.9, 7.1, 8.0], "RPBE": [-1.04, 0.64, 6.3, 7.4, 8.2], "bonds_at_the_saddle": "C–C 1.97 Å", "log10_prefactor": 13.1}, {"step": "CHC* → C2* + H*", "values": "as above"}, {"step": "CO* → CO(g)", "times": "2", "values": "as above"}, {"step": "2 C* → C2*", "rev-vdW-DF2": [-0.78, 1.27, -0.8, 1.6, 3.3], "r²SCAN+rVV10": [-0.82, 1.28, -0.8, 1.6, 3.2], "optB88-vdW": [-0.76, 1.18, 0.2, 2.4, 4.0], "RPBE": [-0.76, 1.16, 0.5, 2.6, 4.2], "bonds_at_the_saddle": "C–C 3.21 Å", "log10_prefactor": 12.8}, {"step": "2 H* → H2*", "times": "5", "rev-vdW-DF2": [0.9, 1.0, 2.9, 4.7, 6.0], "r²SCAN+rVV10": [1.05, 1.12, 1.6, 3.7, 5.1], "optB88-vdW": [0.91, 1.03, 2.6, 4.5, 5.8], "RPBE": [0.9, 1.0, 2.9, 4.7, 6.0], "bonds_at_the_saddle": "H–H 1.21 Å", "log10_prefactor": 13.5}, {"step": "H2* → H2(g)", "times": "5", "rev-vdW-DF2": [0.22, 0.22, 12.4, 12.7, 12.9], "r²SCAN+rVV10": [0.3, 0.3, 11.6, 12.0, 12.3], "optB88-vdW": [0.19, 0.19, 12.8, 13.0, 13.1], "RPBE": [0.03, 0.03, 13.0, 13.1, 13.1], "log10_prefactor": 14.7}, {"step": "Mo* → Mo(s)", "values": "as above"}]}, "by_thermodynamics": {"about": "Each reactant's most favourable overall reaction by itself or with the film, whatever its rate, among the calculated solids and this network's gases, by rev-vdW-DF2's free energy at 300 °C.", "Mo(CH2CHCH2)Cp(CO)2": {"reaction": "20 Mo(s) + Mo(CH2CHCH2)Cp(CO)2(g) → 10 Mo2C(s) + MoO2(s) + 5 H2(g)", "electronic energy, and free energy at 200, 300 and 400 °C with each gas at 1 bar, in eV": {"rev-vdW-DF2": [-9.21, -12.23, -12.58, -12.96], "r²SCAN+rVV10": [-8.45, -11.48, -11.83, -12.21], "optB88-vdW": [-8.87, -11.89, -12.24, -12.62], "RPBE": [-5.31, -8.34, -8.69, -9.06]}, "agreement": "The functionals agree on the sign at 300 °C, where they differ by up to 3.89 eV, or 34% of its mean size."}, "NH3": {"reaction": "2 Mo(s) + NH3(g) → Mo2N(s) + 3/2 H2(g)", "electronic energy, and free energy at 200, 300 and 400 °C with each gas at 1 bar, in eV": {"rev-vdW-DF2": [-0.29, -0.78, -0.82, -0.86], "r²SCAN+rVV10": [-0.12, -0.61, -0.64, -0.69], "optB88-vdW": [-0.35, -0.84, -0.88, -0.92], "RPBE": [0.37, -0.12, -0.16, -0.2]}, "agreement": "The functionals agree on the sign at 300 °C, where they differ by up to 0.72 eV, or 115% of its mean size."}}, "decomposition_in_the_gas": {"method": "Single points in Gaussian bases in our DFT code, on PBE0-D3(BJ) structures, for the single steps that a search with the learned potential OrbMol-v2 found likeliest. Saddles have transition-state theory's rates, and bonds that break without one a ceiling, from rejoining at every collision. The rates are for 10 Pa of the vapour in 100 Pa of N2, and are forward ones alone, so less is lost where the products rejoin. Surfaces, chains and routes of several steps aren't counted, and can be far faster. Against 5 measured rates of silanes' and aluminium alkyls' eliminations at high pressure, the rates were off by a mean factor of 18.1 in ωB97M-V, 19.8 in PBE0-D3(BJ) and 86.0 in r²SCAN-D4. As free-energy barriers, in ωB97M-V, 8 differences between them of over 0.2 eV (0.68 on average) were 29% off, and 100% had the right sign. So ωB97M-V missed our pass mark (tenfold, with differences under 50% off and 85% right in sign). No transition metal's rate was checked, nor the slowing at low pressure. These rates aren't in the simulation.", "Mo(CH2CHCH2)Cp(CO)2": {"fastest_at_400_°C": "Mo(CH2CHCH2)Cp(CO)2 → Mo(CH2CHCH2)Cp(CO) + CO", "log10 of a ceiling on the calculated channels' forward rate per second at 200, 300 and 400 °C": {"ωB97M-V": [-2.1, 1.5, 4.0], "PBE0-D3(BJ)": [-6.0, -1.7, 1.3], "r²SCAN-D4": [-6.8, -2.4, 0.7], "ωB97M(2)": [-4.1, -0.2, 2.6], "CCSD(T)": [-3.4, 0.4, 3.1]}}, "NH3": {"fastest_at_400_°C": "NH3 → NH2 + H", "log10 of a ceiling on the calculated channels' forward rate per second at 200, 300 and 400 °C": {"ωB97M-V": [-38.2, -29.6, -23.6], "PBE0-D3(BJ)": [-36.8, -28.6, -22.7], "r²SCAN-D4": [-36.3, -28.1, -22.3], "ωB97M(2)": [-38.4, -29.8, -23.8], "CCSD(T)": [-37.9, -29.4, -23.5]}}}}, "simulated_growth": {"about": "Simulated every 25 °C. Growth is the metal's atoms a nm² in the last cycle, and counts from 0.15. It's unlimited, as in chemical vapour deposition, if it's over 30 or if a dose of the precursor by itself still deposits over a quarter as much after 200 to 1,900 s of it, on the shared steps, which lack any traps or routes that this cycle's add. That deposit may then still be changing, by tenfold or more. What one reactant deposits otherwise is named at about that share, and etching is a net loss of the metal. Such rates assume an endless supply of gas. Self-limited growth needn't be saturated, since the cycle may clear the residues that stop a reactant by itself. A window is where growth is self-limited, the metal's share of the deposit is within 9 at.% of the film's, the precursor doesn't go on depositing with its residues, and no foreign solid is named. One is named only if it's favoured at the end of every dose (in unlimited growth, of the precursor's), among the elements and the incomplete set of compounds, nearly all binary, that were calculated. The face also has to hold over one atom a nm² of each of its foreign elements, even if only in whole ligands, so a solid may be favoured within a window too. Of several, the one that gains most for each of its atoms is named, though another may be more stable. All four functionals put every checked deposition from a halide, a carbonyl or RuO4 too far uphill, by about half of its enthalpy's mean size, so a lack of growth, or etching, may be false even where they agree.", "doubt": "As the precursor lands, a ligand already lets go of much of its hold on the metal, so its binding includes that, and its first barriers aren't those of the whole molecule. Whether a search finds such a form is partly chance, and can make similar precursors' binding differ by over 2 eV. The precursor's carbon has no sink in the model's main runs, so any that stays shuts the face, and limits the growth by assumption. A lack of deposition by the precursor alone, or a window's upper end, is therefore no sign that it's stable. In the other limit, if its carbon can also become graphite with no barrier, which may be too easy, the precursor alone first goes on depositing at 150 °C in rev-vdW-DF2. Only bare C atoms and chains become graphite, so any other fragments can jam the face, and delay that by over 100 K. Near or below the simulated amounts of N*, DFT's layers rebuild the face or react, so their saturation is unsure, and a real face may go on reacting.", "rev-vdW-DF2": {"outcomes": {"50 to 75 °C": "no growth of Mo, with solid MoN favoured", "100 to 225 °C": "no growth of Mo, with solid C favoured", "250 to 500 °C": "no growth of Mo, with solid MoC favoured", "525 to 650 °C": "no growth of Mo, with solid Mo2C favoured"}, "°C": [100, 150, 200, 250, 300, 350, 400], "Mo in a cycle": [0, 0, 0, 0, 0, 0, 0], "Mo from the precursor alone, with no sink for its carbon": [0.0064, 0, 0, 0, 0, 0, 0], "Mo from the precursor alone, if its residues can form solids, and its carbon graphite, with no barrier": [0.0073, 1.1, 3.2, 32, 110, 85, 86], "C left in broken ligands by its first dose": [6.3, 13, 12, 10, 11, 11, 11], "at_400_°C_where_the_cycles_give_no_growth": {"left_on_each_nm2": {"N*": 6.9, "C2*": 5.8, "Mo*": 0.97, "O*": 0.066}, "most_limiting_step": "None was found within a few cycles, but making C2* → 2 C* ten times faster both ways helps later. Over the last 20 of 200 more cycles the mean growth is 0.0015 with that haste, and 0.00047 without. No other step was followed so long."}}, "r²SCAN+rVV10": {"outcomes": {"50 to 100 °C": "no growth of Mo, with solid MoC favoured", "125 to 250 °C": "no growth of Mo, with solid C favoured", "275 to 600 °C": "no growth of Mo, with solid MoC favoured", "625 to 650 °C": "no growth of Mo, with solid Mo2C favoured"}, "°C": [100, 150, 200, 250, 300, 350, 400], "Mo in a cycle": [0, 0, 0, 0, 0, 0, 0], "Mo from the precursor alone, with no sink for its carbon": [0.013, 0, 0, 0, 0, 0, 0], "Mo from the precursor alone, if its residues can form solids, and its carbon graphite, with no barrier": [0.01, 0.57, 5.6, 110, 1300, 8200, 28000], "still_changing_in_the_last_cycle": "50 °C", "C left in broken ligands by its first dose": [6.5, 11, 13, 12, 11, 11, 10], "at_400_°C_where_the_cycles_give_no_growth": {"left_on_each_nm2": {"N*": 8.2, "C2*": 5.4, "O*": 0.93, "Mo*": 0.56}, "most_limiting_step": "The face is still slowly filling with C, of which the doses remove less than they bring."}}, "optB88-vdW": {"outcomes": {"50 to 75 °C": "no growth of Mo, with solid MoN favoured", "100 to 225 °C": "no growth of Mo, with solid C favoured", "250 to 450 °C": "no growth of Mo, with solid MoC favoured", "475 to 650 °C": "no growth of Mo, with solid Mo2C favoured"}, "°C": [100, 150, 200, 250, 300, 350, 400], "Mo in a cycle": [0, 0, 0, 0, 0, 0, 0], "Mo from the precursor alone, with no sink for its carbon": [0.0066, 0, 0, 0, 0, 0, 0], "Mo from the precursor alone, if its residues can form solids, and its carbon graphite, with no barrier": [0.0067, 0.17, 1.1, 1.6, 0.47, 0.96, 11], "C left in broken ligands by its first dose": [7.1, 12, 12, 11, 10, 10, 10], "at_400_°C_where_the_cycles_give_no_growth": {"left_on_each_nm2": {"N*": 7.5, "C2*": 5.8, "Mo*": 1.2}, "most_limiting_step": "C2* → 2 C*, in the dose and purge of NH3. Its barrier on the bare face is 1.94 eV. Made ten times faster both ways, it raises the growth a few cycles later from 0.0031 to 0.005, the most of 42 tried that pile up no residue. Over the last 20 of 200 more cycles the mean growth is 0.005 with that haste, and 0.0031 without."}}, "RPBE": {"outcomes": {"50 to 150 °C": "no growth of Mo, with solid C favoured", "175 to 650 °C": "no growth of Mo, with solid Mo2C favoured"}, "°C": [100, 150, 200, 250, 300, 350, 400], "Mo in a cycle": [0, 0, 0, 0, 0, 0, 0], "Mo from the precursor alone, with no sink for its carbon": [0, 0, 0, 0, 0, 0, 0], "Mo from the precursor alone, if its residues can form solids, and its carbon graphite, with no barrier": [0, 0, 0, 0, 0, 0.0068, 0.008], "C left in broken ligands by its first dose": [10, 9.3, 9.8, 9.0, 8.9, 9.6, 9.8], "at_400_°C_where_the_cycles_give_no_growth": {"left_on_each_nm2": {"C2*": 5.8, "N*": 4.0, "Mo*": 1.9, "C*": 0.074}, "most_limiting_step": "HCN* → HCN(g), in the dose and purge of NH3. Its barrier on the bare face is 1.91 eV. Made ten times faster both ways, it raises the growth a few cycles later from 0.0021 to 0.0085, the most of 35 tried that pile up no residue. Over the last 20 of 200 more cycles the mean growth is 0.0085 with that haste, and 0.0021 without."}}, "rev-vdW-DF2, if every adsorbate crowds every other": {"50 to 150 °C": "no growth of Mo, with solid C favoured", "175 °C": "no growth of Mo, with solid MoC favoured", "200 °C": "no growth of Mo, with solid MoN favoured", "225 to 650 °C": "no growth of Mo, with solid MoC favoured"}}, "one_simulated_cycle": {"about": "Cycle 100 of rev-vdW-DF2's simulation at 400 °C, on each nm². Only the largest amounts are given.", "doses": [{"dose": "Mo(CH2CHCH2)Cp(CO)2", "gases_given_off_less_taken_up": {"N2(g)": 0.13, "CO(g)": 0.0057, "H2(g)": 0.0054}, "left_after_its_purge": {"N*": 6.7, "C2*": 5.8, "Mo*": 0.97, "O*": 0.067}}, {"dose": "NH3", "gases_given_off_less_taken_up": {"H2(g)": 13000, "NH3(g)": -8600, "N2(g)": 4300}, "left_after_its_purge": {"N*": 6.9, "C2*": 5.8, "Mo*": 0.97, "O*": 0.066}}]}, "simulated_window_up_to_400_°C": {"rev-vdW-DF2": "none", "r²SCAN+rVV10": "none", "optB88-vdW": "none", "RPBE": "none", "agreement": "No functional has one.", "rev-vdW-DF2, if every adsorbate crowds every other": "none"}}